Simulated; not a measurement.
{"conductor": "Cu (fcc)", "grain_boundary": "asymmetric 54.0° boundary (-2 -11 8)/(-4 -1 2) (Σ63)", "series": ["Asymmetric high-angle grain boundaries in Cu (fcc)", "The asymmetric 54.0° boundary (-2 -11 8)/(-4 -1 2) (Σ63) in cubic conductors"], "method_of_the_energies": "Plane-wave PAW DFT in our DFT code, at 0 K, without vibrations or spin–orbit coupling. The periodic cell has 232 atoms, and two boundaries about 15 Å apart, which an inversion makes alike. r²SCAN relaxed its atoms (to 0.015 eV/Å, on a coarser mesh, and without the program's test for saddles) and its third vector. The energies are single points on a mesh of 108 k-points in the whole zone, in 2 layers along the normal, with a Gaussian smearing of 0.15 eV extrapolated to none, and with the search for lower electronic states on. Those in PBEsol and RPBE are on r²SCAN's structures, scaled evenly to each method's own bulk volume. The plane waves fade out smoothly around 450 eV in r²SCAN, 450 eV in PBEsol and 450 eV in RPBE. The boundary's energy is the excess over the perfect crystal, on the same k-points in the plane, so that much of their error cancels.", "method_of_the_resistance": "Landauer transmission at zero bias between two semi-infinite perfect crystals, from plane-wave PAW DFT in our DFT code, in r²SCAN, PBEsol and LAK (the meta-GGA of Lebeda, Aschebrock and Kümmel), all on one structure. The junction's potential comes from a slab of 347 atoms, with about 15 Å or more of each crystal, k-points that span 38 Å or more, a Gaussian smearing of 0.1 eV and no search for lower electronic states. Each crystal's potential comes from a bulk run of its own. The plane waves fade out smoothly around 450 eV in r²SCAN, 360 eV in PBEsol and 570 eV in LAK. The conductance per area, G, is averaged over the electrons' energies at 300 K, with the atoms at rest, and is summed over 58 inequivalent k-points in r²SCAN, on a fixed mesh of 14×8. With G₁ and G₂ the perfect crystals' ballistic conductances, the specific resistance is 1/G − (1/G₁ + 1/G₂)/2, a formula that takes the arriving electrons' directions to be randomised. 1 fΩ m² is 10⁻¹⁵ Ω m². The junction is one boundary of the periodic cell, cut midway to the next on each side, and not relaxed again. The program's second, refined self-consistent run was left out.", "structure_found_by": "Learned potentials only proposed the structures. 2 independent searches, and one more from their best, made 2,342 trials on the learned NEP89 and PET-MAD-XS, many with annealing, that varied the grains' slide and the boundary's number of atoms. The learned PET-MAD ranked the best. r²SCAN relaxed 5 candidates, and this is the lowest that ended soundly, as the relaxation's mesh ranked them. No larger repeat was tried, and the search kept the boundary to a layer about 10 Å thick.", "tests": "These tests began from our usual meshes, which have a single layer of k-points along the normal. We tested one randomly drawn high-angle boundary in each of nine conductors, in r²SCAN. Grains about 1.7 times as thick changed the energy by at most 3%. Outside MoSi2, they changed the resistance by 4% in Cu and by under 2% in the rest. In six, 18 Å of each crystal in place of 11, and a finer sum over k-points, each changed the resistance by under 1%. MoSi2's changed by 7% with a longer slab and by 2% with a finer sum. Searches twice as long, from other seeds, changed the energy by at most 1.9% for eight boundaries in elemental metals and eight in compounds, but two of their resistances by 5 and 9%. For one boundary each in CoAl, RhAl, IrAl, NiSi and NiSi2, 22 Å of each crystal in place of 15 changed the resistance by at most 0.4%, though a crystal's potential had strayed by up to 0.5 eV. On 15 ordered grain boundaries in 11 conductors, 25 Å of each crystal in the slab changed the resistance by at most 0.5%. As a second code, SIESTA with TBtrans repeated 21 of our smaller general boundaries and faults in PBEsol, on the same structures and by the same formula. Of those, 9 had guests, and all were drawn at random. Our DFT code's whole resistance differed from SIESTA's by a median 0.9%, and by at most 19%.", "lab_check": "This method missed its lab check. As a share of what measured polycrystals show for each boundary crossed, which is itself uncertain by up to twofold, the median resistance of three to five clean general boundaries was about 110% in Al, 30% in Cu and 30% in Ni. Against less certain measurements it was about 110% in Ag, 50% in Au and 90% in Mo. In Zn the search gave too few boundaries to compare. Earlier studies by this method missed too, as real boundaries in bulk metals resisted more than the calculated ones. These energies haven't been compared with measurements.", "geometry": {"chosen": "At random, from the boundaries with unlike planes on the two sides that fit a small periodic cell, are turned by over 15° and lie over 10° from a symmetric one, leaving out those near Σ3 to Σ11. It stands for a general boundary, but isn't a draw from a real film's.", "lower grain": {"plane": "(-2 -11 8)", "along_x": "[-1 -2 -3]"}, "upper grain": {"plane": "(-4 -1 2)", "along_x": "[-1 -2 -3]"}, "disorientation_deg": 54.0, "that_smallest_equivalent_rotation's_axis_from_the_boundary's_normal_deg": 26, "sigma": 63, "largest_strain_of_either_grain_in_the_plane_percent": 0.0, "r²SCAN_lattice_constants_A": [3.576, 3.576, 3.576]}, "energy_J_m2": {"r²SCAN": 0.97, "PBEsol": 1.01, "RPBE": 0.79}, "resistance": {"r²SCAN": {"specific_resistance_fOhm_m2": 0.191, "conductance_per_fOhm_m2": 0.9447, "perfect_crystal's_ballistic_conductance_per_fOhm_m2": {"lower grain": 1.16, "upper grain": 1.15}, "percent_of_channels_reflected": {"lower grain": 18.5, "upper grain": 17.6}, "percent_that_must_reflect_for_want_of_a_channel_at_the_same_wavevector_of_this_cell": {"lower grain": 4.0, "upper grain": 3.0}, "change_in_the_resistance_on_every_other_k_point_percent": 2.2}, "PBEsol": {"specific_resistance_fOhm_m2": 0.19, "conductance_per_fOhm_m2": 0.9474, "perfect_crystal's_ballistic_conductance_per_fOhm_m2": {"lower grain": 1.16, "upper grain": 1.15}, "percent_of_channels_reflected": {"lower grain": 18.4, "upper grain": 17.5}, "percent_that_must_reflect_for_want_of_a_channel_at_the_same_wavevector_of_this_cell": {"lower grain": 4.0, "upper grain": 3.0}, "change_in_the_resistance_on_every_other_k_point_percent": 2.5}, "LAK": {"specific_resistance_fOhm_m2": 0.199, "conductance_per_fOhm_m2": 0.9363, "perfect_crystal's_ballistic_conductance_per_fOhm_m2": {"lower grain": 1.16, "upper grain": 1.14}, "percent_of_channels_reflected": {"lower grain": 19.1, "upper grain": 18.2}, "percent_that_must_reflect_for_want_of_a_channel_at_the_same_wavevector_of_this_cell": {"lower grain": 4.0, "upper grain": 3.0}, "change_in_the_resistance_on_every_other_k_point_percent": 2.2}}, "its_range_across_methods_as_percent_of_their_mean": 5.1, "resistivity_that_one_such_boundary_across_a_line_every_10_nm_would_add_uOhm_cm": {"r²SCAN": 1.91, "PBEsol": 1.9, "LAK": 1.99}, "resistance_over_that_of_a_wall_that_scatters_every_electron_at_random": {"r²SCAN": 0.22, "PBEsol": 0.22, "LAK": 0.23}, "another_form_of_this_boundary": {"about": "In r²SCAN, the next form, as the relaxation's mesh ranked them.", "energy_J_m2": 0.97, "specific_resistance_fOhm_m2": 0.188}, "the_boundary": {"about": "In r²SCAN, against the perfect crystal with as many atoms. An atom is disturbed if its dozen or so nearest neighbours lie, as a root mean square, over 0.25 Å from their places on either side.", "repeat's_area_A2": 87.9, "excess_volume_A3_per_A2": 0.21, "disturbed_atoms_per_nm2": 42.1, "thickness_of_their_layer_A": 7.1, "change_in_pairs_within_3.05_A_per_nm2": {"Cu–Cu": -13.7}, "shortest_distances_A": {"Cu–Cu": {"here": 2.28, "in_the_bulk": 2.53}}, "roomiest_hole's_distance_to_its_atoms_A": {"here": 1.98, "in_the_bulk": 1.79}}, "structure": {"repeat_in_the_plane_A": [[6.6894, 0.0, 0.0], [0.0, 13.1378, 0.0]], "lower_crystal": {"fills_the_heights_below_A": -0.065, "vectors_A": [[-6.6894, 0.0, 0.0], [0.0, -13.1378, 0.0], [-1.4334, -4.136, 0.13]], "atoms_A": [["Cu", 3.345, 6.569, 0.0]]}, "atoms_between_A": [["Cu", 3.345, 6.569, 0.0], ["Cu", 1.927, 2.413, 0.154], ["Cu", 0.47, 11.453, 0.207], ["Cu", 5.726, 7.307, 0.364], ["Cu", 4.329, 3.144, 0.553], ["Cu", 2.857, 12.171, 0.651], ["Cu", 1.421, 8.04, 0.746], ["Cu", 0.007, 3.868, 0.975], ["Cu", 5.265, 12.893, 1.046], ["Cu", 3.798, 8.789, 1.148], ["Cu", 2.405, 4.606, 1.305], ["Cu", 0.965, 0.486, 1.468], ["Cu", 6.198, 9.51, 1.49], ["Cu", 4.778, 5.343, 1.713], ["Cu", 3.382, 1.196, 1.792], ["Cu", 1.894, 10.241, 1.919], ["Cu", 0.471, 6.077, 2.064], ["Cu", 5.75, 1.917, 2.326], ["Cu", 4.289, 10.98, 2.341], ["Cu", 2.854, 6.828, 2.461], ["Cu", 1.435, 2.659, 2.638], ["Cu", 0.006, 11.69, 2.7], ["Cu", 5.228, 7.549, 2.776], ["Cu", 3.852, 3.397, 3.011], ["Cu", 2.402, 12.407, 3.136], ["Cu", 0.945, 8.298, 3.197], ["Cu", 6.188, 4.119, 3.464], ["Cu", 4.817, -0.011, 3.594], ["Cu", 3.321, 9.054, 3.623], ["Cu", 1.897, 4.852, 3.731], ["Cu", 5.72, 9.724, 3.926], ["Cu", 0.545, 0.684, 4.011], ["Cu", 2.952, 1.439, 4.146], ["Cu", 4.234, 5.572, 4.185], ["Cu", 1.423, 10.507, 4.397], ["Cu", 6.652, 6.381, 4.468], ["Cu", 3.757, 11.258, 4.871], ["Cu", 2.394, 7.116, 4.919], ["Cu", 5.219, 2.122, 4.942], ["Cu", 0.872, 2.899, 5.148], ["Cu", 6.211, 11.814, 5.15], ["Cu", 4.769, 7.736, 5.172], ["Cu", 3.306, 3.562, 5.47], ["Cu", 0.476, 8.588, 5.666], ["Cu", 5.641, 4.514, 5.906], ["Cu", 1.345, 5.244, 6.052], ["Cu", 2.79, 9.377, 6.099], ["Cu", 2.258, 1.195, 6.301], ["Cu", 5.233, 9.842, 6.312], ["Cu", 6.617, 0.681, 6.403], ["Cu", 4.283, 13.058, 6.456], ["Cu", 1.775, 11.935, 6.52], ["Cu", 3.636, 5.582, 6.918], ["Cu", 6.252, 6.71, 7.034], ["Cu", 1.896, 7.494, 7.321], ["Cu", 1.85, 3.39, 7.395], ["Cu", 4.256, 7.858, 7.451], ["Cu", 6.173, 2.803, 7.481], ["Cu", 6.092, 11.662, 7.571], ["Cu", 3.87, 2.158, 7.785], ["Cu", 3.633, 10.894, 7.841], ["Cu", 1.2, 9.978, 8.022], ["Cu", 1.243, 1.273, 8.433], ["Cu", 1.244, 5.54, 8.444], ["Cu", 5.521, 4.947, 8.57], ["Cu", 5.572, 0.636, 8.69], ["Cu", 5.55, 9.432, 8.716], ["Cu", 3.2, 13.059, 8.881], ["Cu", 3.246, 4.287, 9.111], ["Cu", 3.025, 8.761, 9.175], ["Cu", 0.686, 7.862, 9.401], ["Cu", 0.839, 12.231, 9.403], ["Cu", 0.763, 3.477, 9.575], ["Cu", 5.025, 7.16, 9.723], ["Cu", 5.079, 11.59, 9.844], ["Cu", 5.112, 2.81, 9.856], ["Cu", 2.674, 6.489, 10.192], ["Cu", 2.741, 2.082, 10.197], ["Cu", 2.705, 10.899, 10.209], ["Cu", 0.342, 10.088, 10.559], ["Cu", 0.252, 5.715, 10.648], ["Cu", 0.296, 1.309, 10.678], ["Cu", 4.596, 0.61, 11.001], ["Cu", 4.595, 9.373, 11.008], ["Cu", 4.609, 5.011, 11.011], ["Cu", 2.232, 13.04, 11.35], ["Cu", 2.221, 4.29, 11.41], ["Cu", 2.176, 8.647, 11.432], ["Cu", 6.485, 7.905, 11.755], ["Cu", 6.528, 12.273, 11.766], ["Cu", 6.506, 3.534, 11.845], ["Cu", 4.113, 7.182, 12.145], ["Cu", 4.13, 11.563, 12.175], ["Cu", 4.127, 2.808, 12.184], ["Cu", 1.743, 10.842, 12.55], ["Cu", 1.749, 2.084, 12.56], ["Cu", 1.723, 6.458, 12.568], ["Cu", 6.047, 10.096, 12.924], ["Cu", 6.029, 1.339, 12.969], ["Cu", 6.026, 5.73, 12.98], ["Cu", 3.645, 9.372, 13.339], ["Cu", 3.644, 0.613, 13.342], ["Cu", 3.648, 5.0, 13.355], ["Cu", 1.264, 13.025, 13.715], ["Cu", 1.242, 8.642, 13.741], ["Cu", 1.262, 4.272, 13.752], ["Cu", 5.564, 12.288, 14.107], ["Cu", 5.552, 7.913, 14.116], ["Cu", 5.55, 3.54, 14.151], ["Cu", 3.17, 7.186, 14.505], ["Cu", 3.168, 11.564, 14.507], ["Cu", 3.167, 2.807, 14.526], ["Cu", 0.779, 10.832, 14.892], ["Cu", 0.782, 2.076, 14.904], ["Cu", 0.778, 6.459, 14.916], ["Cu", 5.085, 10.099, 15.272], ["Cu", 5.079, 1.346, 15.295], ["Cu", 5.072, 5.732, 15.317]], "upper_crystal": {"fills_the_heights_above_A": 15.49, "vectors_A": [[0.0, -4.3793, 0.0], [6.6894, 0.0, 0.0], [-2.3891, -0.7299, 0.3901]], "atoms_A": [["Cu", -1.611, 1.346, 15.295]]}}, "run_times": ["r²SCAN relaxation of the bulk, in our DFT code (1 atoms): 6 s on 16 vCPUs (AMD EPYC).", "search for the boundary's low forms, on the learned potentials NEP89, PET-MAD-XS and PET-MAD, 3 runs: 1,922 to 1,996 s each on 32 vCPUs (AMD EPYC, Intel Xeon).", "r²SCAN relaxation of a form of the boundary, in our DFT code, 5 runs (232 to 244 atoms): 41 to 75 s each on one H100.", "r²SCAN single points of the grains' perfect crystals, in our DFT code (1 atoms): 11 s on 16 vCPUs (AMD EPYC).", "r²SCAN single point of the bicrystal, in our DFT code, 2 runs (232 atoms): 344 to 483 s each on one H100.", "r²SCAN single points of the grains' perfect crystals, in our DFT code (1 atoms): 29 s on one H100.", "PBEsol relaxation of the bulk, in our DFT code (1 atoms): 6 s on 16 vCPUs (AMD EPYC).", "PBEsol single point of the bicrystal, in our DFT code (232 atoms): 256 s on one H100.", "PBEsol single points of the grains' perfect crystals, in our DFT code (1 atoms): 16 s on one H100.", "RPBE relaxation of the bulk, in our DFT code (1 atoms): 6 s on 16 vCPUs (AMD EPYC).", "RPBE single point of the bicrystal, in our DFT code (232 atoms): 120 s on one H100.", "RPBE single points of the grains' perfect crystals, in our DFT code (1 atoms): 14 s on one H100.", "r²SCAN transmission in our DFT code, 2 runs (345 to 347 atoms): 176 to 197 s each on one H100.", "PBEsol transmission in our DFT code (347 atoms): 158 s on one H100.", "LAK transmission in our DFT code (347 atoms): 227 s on one H100."]}